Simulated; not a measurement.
{"formula": "HgCr2S4", "space_group": "Fd-3m", "property": "the gap in a hybrid made for molecules, with unscreened exchange at long range", "method": {"name": "a long-range corrected hybrid, starting from the crystal as relaxed in r²SCAN", "program": "dft", "settings": {"hybrid": "LC-wPBE"}, "run_in": "LC-ωPBE", "as_run": ["The DFT code calculated the crystal as relaxed in r²SCAN, with no atom moved and in its magnetic order, in LC-ωPBE, which has no exact exchange at short range and 100% at long range, on PBE."], "in_general": "CAM-B3LYP (Yanai et al., 2004) and LC-ωPBE (Vydrov and Scuseria, 2006) lack a crystal's screening. Spin–orbit coupling and zero-point motion are left out. Allowing for those, in our tests CAM-B3LYP's gaps were 1 to 3 eV too wide in semiconductors and main-group oxides, and LC-ωPBE's 4 to 5, reaching 5 and 7 with partly filled d shells. CAM-B3LYP was within about 1 eV in alkali halides and alkaline-earth fluorides. The DFT code gives the levels and the moments. Our own scripts find the band edges, taking levels between the k-mesh's points from a like hybrid of shorter range."}, "notes": ["The DFT code calculated the crystal as relaxed in r²SCAN, with no atom moved and in its magnetic order, in LC-ωPBE, which has no exact exchange at short range and 100% at long range, on PBE."], "structure": {"origin_choice": 2, "cell": {"a": 10.295}, "sites": [["Hg", "8a", 0.125, 0.125, 0.125], ["Cr", "16d", 0.5, 0.5, 0.5], ["S", "32e", 0.2658, 0.2658, 0.2658]], "relaxed_in": "r²SCAN", "starting_structure": "a calculated one from the Materials Project"}, "values": {"band_gap_by_LC-ωPBE_in_eV": 5.6}, "notes_on_the_results": {"notes": ["Band gap (LC-ωPBE): 5.60 eV, from the top of the valence bands at Γ in the majority spin to the bottom of the conduction bands at Γ in the other. The least direct gap within one spin is 5.82 eV, at Γ. r²SCAN's own gap is 0.42 eV, from a point near k = (0.22, 0.22, 0) to Γ, and its least direct gap within one spin is 0.50 eV. Here k is in the reciprocal axes of the conventional cell.", "Moments in LC-ωPBE: Cr 2.86 (2.80 before) μB, with a net moment of 6.00 μB per formula unit."]}, "run_times": {"this_calculation": ["LC-ωPBE single point (14 atoms, 3×3×3 k-mesh, spin-polarised): 1.7 min on 16 vCPUs (Intel Xeon).", "The DFT code, double-range-separated hybrid single point with band energies (14 atoms, 3×3×3 k-mesh, bands at 4 k-points, spin-polarised): 4.7 min on 16 vCPUs (Intel Xeon).", "Together these used 1.7 vCPU-hours."]}}